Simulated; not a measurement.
{"formula": "Y4Al2O9", "space_group": "P2_1/c", "property": "point defect", "of": {"defect": "interstitial H"}, "method": {"name": "HSE06 supercell at one k-point, with the atoms held where r²SCAN left them after a search in PBEsol, and corrected for its size", "program": "VASP 6.6.1, with our DFT code for the band gap and the permittivities, and pydefect 0.10.1 for the correction", "known_error": "Hydrogen's levels were 0.09 eV from measured ones on average in eight semiconductors, though in wide gaps it came out deep where a shallow state is also seen."}, "notes": ["Charges from +1 to −1 were calculated, in a supercell of 120 atoms whose images lie 11.2 Å apart. There, at one mean-value k-point, away from Γ, VASP relaxed eleven defect structures with PBEsol, and then, with r²SCAN, the best at each charge that the defect held. A relaxation stops, often at its first step in the second functional, once it is predicted to gain under 4 meV more in the first or 8 meV in the second, and that gain is counted. One that runs out of steps may have up to 50 meV left. The size correction (after Kumagai and Oba) uses a static permittivity of 12.4 to 14.3 by axis.", "Only its likeliest places were calculated, so a lower one may have been missed. Only the nearest neighbours are listed, so longer bonds may be left out.", "The remaining notes are on the crystal's structure and ground state.", "The gap in r²SCAN is typically 20 to 30% too narrow, by our tests."], "caution": "Some of these results are doubtful; see the notes after them.", "structure": {"cell": {"a": 7.347, "b": 10.415, "c": 11.135, "beta": 108.35}, "sites": [["Y", "4e", 0.0852, 0.117, 0.4117], ["Y", "4e", 0.2321, 0.6118, 0.7131], ["Y", "4e", 0.2764, 0.0941, 0.8051], ["Y", "4e", 0.4092, 0.6326, 0.0587], ["Al", "4e", 0.0883, 0.6801, 0.3842], ["Al", "4e", 0.4551, 0.1748, 0.1243], ["O", "4e", 0.0258, 0.5244, 0.3293], ["O", "4e", 0.0332, 0.2286, 0.7477], ["O", "4e", 0.1134, 0.7366, 0.5366], ["O", "4e", 0.1891, 0.0033, 0.6064], ["O", "4e", 0.3185, 0.7228, 0.3824], ["O", "4e", 0.3218, 0.2366, 0.9779], ["O", "4e", 0.3334, 0.0002, 0.3911], ["O", "4e", 0.4329, 0.0104, 0.1414], ["O", "4e", 0.4759, 0.2418, 0.7659]], "relaxed_in": "r²SCAN", "starting_structure": "a calculated one from the Materials Project"}, "values": {"host_band_gap_eV": 6.13, "stable_charges": [1, -1], "transition_levels": [{"charges": "+1/-1", "above_valence_band_eV": 3.95, "below_conduction_band_eV": 2.18}]}, "ground_state": {"method": "r²SCAN", "program": "our DFT code", "energy_above_hull_meV_per_atom": 22, "magnetic_order": "none"}, "notes_on_the_results": {"notes": ["VASP then ran HSE06 on four of the defect's structures and on the perfect cell, with the atoms held. Those are the states that were stable in r²SCAN or might become so, and the hybrid hasn't tested any other charge. The valence-band top is the perfect cell's highest level, moved by r²SCAN's step from its k-point to the true top, and the gap of 6.1 eV is HSE06's by our DFT code.", "As the Fermi level rises through the gap, the defect's charge goes from +1 to −1. (+1/−1) lies 3.95 eV above the valence-band top and 2.18 eV below the conduction-band bottom. It takes more than one electron at once (negative U), and there the charge 0 lies 1.66 eV higher.", "Counting from the valence-band top, the study from r²SCAN's energies, in the same gap, has (+1/−1) at 3.91 eV.", "At a charge of +1, it has 1 O at 0.98 Å. At a charge of −1, it has 2 Al at 1.85 to 1.89 Å and 2 Y at 2.56 to 2.64 Å.", "HSE06 often makes so wide a gap too narrow, by a few tenths of an eV or, in the widest, by over 2 eV, so levels may lie further from one edge or both than is given, and one just inside the true gap may be missed.", "Another form of this crystal is 2 meV per atom lower, so this one may be unstable to a distortion that this supercell can't hold."]}, "run_times": {"this_property": ["Our DFT code, r²SCAN single point (60 atoms, 12 k-points): 17 s on 16 vCPUs (AMD EPYC).", "Our DFT code, HSE06 single point with band energies (60 atoms, 6 k-points, bands at 1 k-point): 2.3 min on 32 vCPUs (AMD EPYC).", "Our DFT code, r²SCAN single point with band energies (60 atoms, 36 k-points, bands at 4 k-points): 21 s on 16 vCPUs (AMD EPYC).", "Our DFT code, r²SCAN DFPT Γ-point phonons, permittivity and Born charges with their ground state (60 atoms, 12 k-points, further k-points of its own for the field's response): 6.9 min on 16 vCPUs (AMD EPYC).", "pydefect, finite-size charge corrections, 17 runs: 2 to 5 s each on 4 vCPUs, summing to 48 s.", "Its runs, timed or not, include those on the perfect crystal, and the semilocal search for the defect's structures."]}}